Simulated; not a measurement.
{"property": "core-level binding energies and their shifts (XPS)", "surface": "bare Co(0001)", "species": "What this step leaves on the surface.", "step": "Dissociative adsorption, on bare Co(0001): MoF₆ dissociates at its bond to F", "equation": "MoF₆ → MoF₅* + F*", "notation": "A star marks what is bound to the surface.", "molecules": ["MoF₆, molybdenum hexafluoride"], "structure_from": "r²SCAN+rVV10 in our DFT code relaxed it, after a search with a learned potential. In that functional the step's energy is -2.39 eV, where a negative one is downhill. That doesn't show that the step occurs, and the product may have lower forms.", "series": ["Core levels after a step on several surfaces: MoF₆ dissociates at its bond to F, changing the surface", "Core levels after a step on bare Co(0001): MF₆ dissociates at its bond to F, changing the central atom M", "Core levels after a step on bare Co(0001): MoL₆ dissociates at its bond to L, changing the ligand L"], "slab": "The slab was cut from the bulk crystal, with 4 atomic layers. The lowest 2 are held at the bulk's places. Here its cell has 64 Co, Mo and 6 F in all, on 0.84 nm², which makes 1.19 of the added species per nm².", "definition": "A binding energy is the energy that takes one electron out of that atom's core shell, with the other electrons relaxed and the nuclei held, as in the main line of an X-ray photoelectron spectrum (XPS). It counts from the Fermi level. For a shift from a gas, the clean face's work function is added. A shift is this line less the other, so that a positive one is a higher binding energy. Its initial-state part is the change in the depth of the shell's Kohn–Sham level without a hole, and its final-state part is the rest, which is negative where the hole is better screened. Satellites, multiplets and vibrations are left out.", "method": "Plane-wave PAW DFT in VASP 6.6.1, in r²SCAN, RPBE and PBEsol, all on that one structure, with a cutoff of 450 eV, real-space projectors, Gaussian smearing of 0.15 eV, a shifted 3×3 mesh, and the Coulomb kernel cut off across the vacuum. The PAW files are Co, Mo_sv and F. Each energy is the difference of two self-consistent total energies, with and without the hole (ΔSCF). The hole is spherical and has no spin, and the rest of the core is frozen. The runs are spin-polarised, with a free moment. The electron goes to the Fermi level. Our own classical correction, for a charge and its mirror image with the calculated dipole, takes out the repulsion of the hole's periodic images. Charges are Bader's, from critic2, and count the hole's own. They're only a rough guide to a shift, since a hole makes its atom's basin swell, and the border between two atoms of one element moves easily. So a species' gain of Bader electrons overstates what the hole draws from the slab, most of all where its atom is bonded to the surface. A bond here is a distance within about 0.4 Å of the sum of two covalent radii.", "scale": "The calculation gives only differences, so each functional is made to match one measured line of each element, which no shift depends on: Mo 3d5/2 at 227.9 eV from the Fermi level in molybdenum (as given by the X-Ray Data Booklet); F 1s at 694.31 eV in HF gas (as given by Beach, 1985); Co 2p3/2 at 778.06 eV from the Fermi level in CoTe₂ (as given by Shelke et al., 2025).", "known_errors": "Our lab check was on faces of metals, clean and with atoms or small molecules. r²SCAN missed 19 measured shifts of the substrate's own top atoms by 0.07 eV on average, or 20% of their mean size (RPBE by 0.06 eV and PBEsol by 0.06 eV), and by 0.1 at most, and had the right sign in 15 of the 15 of 0.2 eV or more. It missed 34 binding energies by 0.20 eV on average, or 0.05% (RPBE by 0.26 eV and PBEsol by 0.27 eV), and by 0.7 at most. In a change of those from one species or surface to another it missed by 0.29 eV, or 23% of the changes' mean size. That met our own marks. It had no case like this one, with such a species on this sort of substrate, so these values' errors may be larger. A transition metal's own line in a compound is less sure: r²SCAN missed 6 measured shifts of Ti, Cr, Fe and Co between gases by 0.45 eV on average, or 18% (HSE06 by 0.30 eV). The scale of Mo and Co is set in a metallic crystal, and carries over to other materials less well. On such scales r²SCAN's binding energies of gases were off from measurements by -0.1 to +0.1 eV for Sn, -1.2 to -0.3 eV for Ti, -1.1 to -0.3 eV for Cr, +0.3 to +0.4 eV for Fe and +0.2 to +0.9 eV for Co (at most 0.3%), and no other element was tested. A distance between such a line and another element's has that error too, and shifts between like compounds should be surer. On the molecules by which we chose the PAW files, r²SCAN's shifts differed on average from those of all-electron PySCF, whose whole core relaxes, by 0.17 eV for Mo (3%; 4 molecules; 0.04 eV in the final-state part alone), 0.03 eV for F (3%; 8 molecules; 0.01 eV in the final-state part alone) and 0.04 eV for Co (5%; 2 molecules; 0.17 eV in the final-state part alone). In tests on Al, Cu or Ru, a line moved by 0.02 eV on average and 0.07 at most with the holes twice as far apart, at the same coverage (6 holes, in PBEsol); by 0.01 eV on average and 0.02 at most with a finer k-mesh (6 holes, in PBEsol); by 0.04 eV on average and 0.14 at most with a cutoff of 600 eV and exact projectors (6 holes, in r²SCAN). At the top of a tall species the holes' distance moved one by 0.11 eV. No thicker slab of a metal was tested. No shift of a surface species from a free molecule was checked against measurements, and such a one also has the error of the face's vacuum level. The lines are for this coverage, and include the field of the species in the other cells. In three PBEsol tests outside metals, a quarter of the coverage moved a line by 0.14 to 0.37 eV, or 14 to 27% of the species' change to the vacuum level. A line also depends on its structure: bonds 0.02 Å shorter moved one molecule's Hf 4f by 0.22 eV.", "substrate": {"about": "Its own lines are of a hole in a supercell of 36 atoms of the bulk crystal, at the slab's calculated lattice. The scales' crystals have lattices of their own, so even a pure metal's line can differ a little from the one that sets its scale.", "binding_energy_eV": {"Co 2p3/2": {"r²SCAN": 778.42, "RPBE": 778.29, "PBEsol": 778.35}}, "clean_face's_work_function_eV": {"r²SCAN": 5.01, "RPBE": 4.78, "PBEsol": 5.1}, "work_function_with_the_species_in_r²SCAN_eV": 6.08}, "lines": [{"line": "Mo 3d5/2", "atom": "Mo1", "which_is": "Mo in F5Mo, bonded to 5 F, and to Co of the surface", "atoms_like_it_with_itself": 1, "bond_lengths_ang": {"F": [1.86, 1.97, 1.97, 2.11, 2.12], "surface Co": [2.39]}, "height_over_the_clean_face's_outermost_heavy_atom_ang": 2.1, "doubt": "The atom has a moment, so its measured line is split by the hole's spin, and this is only about the mean of those parts.", "binding_energy_eV": {"r²SCAN": 229.4, "RPBE": 229.38, "PBEsol": 229.41}, "shifts": [{"from": "free MoF6's Mo bonded to 6 F", "eV": {"r²SCAN": -9.26, "RPBE": -8.76, "PBEsol": -8.4}, "initial-state_part_in_r²SCAN_eV": -5.06, "final-state_part_in_r²SCAN_eV": -4.2}], "in_r²SCAN": {"bader_charge_without_and_with_the_hole_e": [2.1, 1.8], "species'_gain_of_bader_electrons_with_the_hole": 1.12, "moment_without_and_with_the_hole_muB": [-1.73, -2.04], "correction_for_the_hole's_images_already_included_eV": 0.0}}, {"line": "F 1s", "atom": "F2", "which_is": "F, bonded to 3 Co of the surface", "atoms_like_it_with_itself": 1, "bond_lengths_ang": {"surface Co": [2.0, 2.03, 2.03]}, "height_over_the_clean_face's_outermost_heavy_atom_ang": 1.5, "binding_energy_eV": {"r²SCAN": 683.73, "RPBE": 683.69, "PBEsol": 683.8}, "shifts": [{"from": "free MoF6's F bonded to Mo", "eV": {"r²SCAN": -4.4, "RPBE": -4.41, "PBEsol": -4.19}, "initial-state_part_in_r²SCAN_eV": -1.57, "final-state_part_in_r²SCAN_eV": -2.83}], "in_r²SCAN": {"bader_charge_without_and_with_the_hole_e": [-0.69, -0.04], "species'_gain_of_bader_electrons_with_the_hole": 0.45, "correction_for_the_hole's_images_already_included_eV": -0.01}}, {"line": "F 1s", "atom": "F3", "which_is": "F in F5Mo, bonded to Mo, and to 2 Co of the surface", "atoms_like_it_with_itself": 2, "bond_lengths_ang": {"Mo": [2.12], "surface Co": [2.11, 2.19]}, "height_over_the_clean_face's_outermost_heavy_atom_ang": 1.8, "binding_energy_eV": {"r²SCAN": 683.8, "RPBE": 683.69, "PBEsol": 683.82}, "shifts": [{"from": "free MoF6's F bonded to Mo", "eV": {"r²SCAN": -4.33, "RPBE": -4.41, "PBEsol": -4.18}, "initial-state_part_in_r²SCAN_eV": -1.57, "final-state_part_in_r²SCAN_eV": -2.76}], "in_r²SCAN": {"bader_charge_without_and_with_the_hole_e": [-0.71, -0.06], "species'_gain_of_bader_electrons_with_the_hole": 0.56, "correction_for_the_hole's_images_already_included_eV": -0.01}}, {"line": "F 1s", "atom": "F4", "which_is": "F in F5Mo, bonded to Mo, and to Co of the surface", "atoms_like_it_with_itself": 2, "bond_lengths_ang": {"Mo": [1.97], "surface Co": [2.06]}, "height_over_the_clean_face's_outermost_heavy_atom_ang": 2.2, "binding_energy_eV": {"r²SCAN": 683.9, "RPBE": 683.9, "PBEsol": 684.02}, "shifts": [{"from": "free MoF6's F bonded to Mo", "eV": {"r²SCAN": -4.23, "RPBE": -4.19, "PBEsol": -3.97}, "initial-state_part_in_r²SCAN_eV": -1.58, "final-state_part_in_r²SCAN_eV": -2.65}], "in_r²SCAN": {"bader_charge_without_and_with_the_hole_e": [-0.67, -0.02], "species'_gain_of_bader_electrons_with_the_hole": 0.61, "correction_for_the_hole's_images_already_included_eV": -0.02}}, {"line": "F 1s", "atom": "F5", "which_is": "F in F5Mo, bonded to Mo", "atoms_like_it_with_itself": 1, "bond_lengths_ang": {"Mo": [1.86]}, "height_over_the_clean_face's_outermost_heavy_atom_ang": 3.9, "binding_energy_eV": {"r²SCAN": 683.12, "RPBE": 683.3, "PBEsol": 683.42}, "shifts": [{"from": "free MoF6's F bonded to Mo", "eV": {"r²SCAN": -5.01, "RPBE": -4.8, "PBEsol": -4.57}, "initial-state_part_in_r²SCAN_eV": -2.32, "final-state_part_in_r²SCAN_eV": -2.69}], "in_r²SCAN": {"bader_charge_without_and_with_the_hole_e": [-0.58, 0.03], "species'_gain_of_bader_electrons_with_the_hole": 0.85, "correction_for_the_hole's_images_already_included_eV": -0.14}}, {"line": "Co 2p3/2", "atom": "Co6", "which_is": "surface Co bonded to 9 Co, and to 2 F of the species", "atoms_like_it_with_itself": 2, "bond_lengths_ang": {"Co": "2.44 to 2.57", "species F": [2.03, 2.2]}, "height_over_the_clean_face's_outermost_heavy_atom_ang": 0.2, "doubt": "The atom has a moment, so its measured line is split by the hole's spin, and this is only about the mean of those parts.", "binding_energy_eV": {"r²SCAN": 778.33, "RPBE": 778.04, "PBEsol": 778.1}, "shifts": [{"from": "the substrate's own line", "eV": {"r²SCAN": -0.09, "RPBE": -0.25, "PBEsol": -0.25}, "initial-state_part_in_r²SCAN_eV": -0.18, "final-state_part_in_r²SCAN_eV": 0.09}], "in_r²SCAN": {"bader_charge_without_and_with_the_hole_e": [0.35, 0.19], "moment_without_and_with_the_hole_muB": [2.02, 0.64], "correction_for_the_hole's_images_already_included_eV": 0.0}}, {"line": "Co 2p3/2", "atom": "Co7", "which_is": "surface Co bonded to 9 Co, and to F of the species", "atoms_like_it_with_itself": 5, "bond_lengths_ang": {"Co": "2.43 to 2.53", "species F": [2.06]}, "height_over_the_clean_face's_outermost_heavy_atom_ang": 0.1, "doubt": "The atom has a moment, so its measured line is split by the hole's spin, and this is only about the mean of those parts.", "binding_energy_eV": {"r²SCAN": 778.36, "RPBE": 778.17, "PBEsol": 778.24}, "shifts": [{"from": "the substrate's own line", "eV": {"r²SCAN": -0.06, "RPBE": -0.12, "PBEsol": -0.12}, "initial-state_part_in_r²SCAN_eV": -0.12, "final-state_part_in_r²SCAN_eV": 0.06}], "in_r²SCAN": {"bader_charge_without_and_with_the_hole_e": [0.14, 0.03], "moment_without_and_with_the_hole_muB": [1.83, 0.53], "range_of_the_like_atoms'_initial-state_shifts_from_this_one_eV": [-0.02, 0.05], "correction_for_the_hole's_images_already_included_eV": 0.0}}, {"line": "Co 2p3/2", "atom": "Co8", "which_is": "surface Co bonded to 9 Co, and to Mo of the species", "atoms_like_it_with_itself": 1, "bond_lengths_ang": {"Co": "2.26 to 2.53", "species Mo": [2.39]}, "height_over_the_clean_face's_outermost_heavy_atom_ang": -0.2, "doubt": "The atom has a moment, so its measured line is split by the hole's spin, and this is only about the mean of those parts.", "binding_energy_eV": {"r²SCAN": 778.33, "RPBE": 778.17, "PBEsol": 778.23}, "shifts": [{"from": "the substrate's own line", "eV": {"r²SCAN": -0.08, "RPBE": -0.12, "PBEsol": -0.12}, "initial-state_part_in_r²SCAN_eV": 0.06, "final-state_part_in_r²SCAN_eV": -0.14}], "in_r²SCAN": {"bader_charge_without_and_with_the_hole_e": [-0.14, -0.21], "moment_without_and_with_the_hole_muB": [1.62, 0.3], "correction_for_the_hole's_images_already_included_eV": 0.0}}], "agreement_of_the_functionals": {"shifts_whose_sign_they_agree_on": 5, "shifts_whose_sign_they_disagree_on": 0, "other_shifts_within_0.1_eV_of_zero_in_one_or_more": 3, "their_mean_span": "0.28 eV, or 8% of the shifts' mean size"}, "clean_face's_top_atoms'_binding_energies_in_r²SCAN_eV": ["Co bonded to 9 Co, 0.0 Å deep: 778.28", "Co bonded to 12 Co, 1.9 Å deep: 778.47"], "structure": {"about": "In Å, with z along the outward normal. The atoms with lines are numbered, and the rest of the species and the slab's nearest atoms follow.", "cell_ang": [[9.853, 0.0, 0.0], [-4.927, 8.533, 0.0], [0.0, 0.0, 20.0]], "atoms": ["Mo1 0.00 0.00 0.00", "F2 -0.01 3.67 -0.54", "F3 -1.60 1.37 -0.24", "F4 -1.39 -1.38 0.11", "F5 -0.01 0.57 1.78", "Co6 1.28 2.81 -1.86", "Co7 -1.28 -1.46 -1.95", "Co8 -0.01 0.68 -2.29", "F 1.60 1.36 -0.23", "F 1.38 -1.39 0.11", "Co -0.01 5.00 -2.04", "Co -1.30 2.82 -1.86", "Co 1.26 -1.46 -1.95", "Co 2.49 0.71 -2.03", "Co -2.51 0.71 -2.03", "Co -0.01 -0.77 -4.02", "Co -1.28 1.44 -4.03", "Co 1.25 1.43 -4.03", "Co -2.47 -3.57 -2.11", "Co 3.71 2.85 -2.12", "Co -3.72 -1.44 -2.12", "Co -2.45 -0.72 -3.98", "Co -0.01 -3.57 -2.12", "Co -1.25 -2.85 -4.00", "Co 2.43 3.53 -3.98", "Co -0.01 3.51 -3.93", "Co 2.45 -3.57 -2.12", "Co 6.12 2.85 -2.12", "Co 3.70 -1.44 -2.12", "Co 2.43 -0.72 -3.98", "Co -3.72 -2.87 -4.02", "Co 1.23 -2.85 -4.00", "Co 3.69 1.40 -4.01"]}, "run_times": ["the ground state of a slab in VASP, in PBEsol and then RPBE and then r²SCAN (71 atoms): 4,918 s on 16 vCPUs (Intel Xeon).", "a core hole of a slab in VASP, in PBEsol and then RPBE and then r²SCAN, 8 runs (71 atoms): 3,639 to 7,648 s each on 16 vCPUs (AMD EPYC, Intel Xeon)."]}